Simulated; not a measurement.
{"formula": "NiPd4Zn3", "space_group": "P4/mmm", "property": "magnetic ground state among collinear orders", "method": {"name": "r²SCAN", "program": "dft", "known_error": "On metals of V to Ni other than oxides and halides in our tests, it told rightly whether a magnet has a net moment or is an antiferromagnet in 82 of 96, made strong magnets' net moments 14% too large on average, and gave moments to 13 of 22 that have no magnetic order. Its competing phases and elements may have used any of our builds. Put on one zero, their energies agreed within 0.13 meV per atom in nine of ten, but about one magnetic run in fifty ended in another state."}, "notes": ["The moments are spins alone, and a site's is that within a sphere whose radius is about 0.4 of its atom's shortest bond.", "Moments that are too large can reverse the polarisation's sign, as they do in iron.", "In our tests r²SCAN made most magnetic metals' net moments too large, a few by over half. A weak moment can be several times too large, and even a large one may not be real."], "caution": "Some of these results are doubtful; see the notes after them.", "values": {"magnetic_order": "ferromagnetic", "kind_of_order_is_decided_in_this_method": true, "net_moment_μB_per_formula_unit": 0.68, "magnetisation_T": 0.073, "site_moments_μB": {"Ni": 0.71}, "spin_polarisation_at_fermi_level_percent": -39, "list_of_orders": [{"order": "parallel spins", "energy_meV_per_magnetic_atom": 0}, {"order": "spins opposed in half of the Ni–Ni pairs at 4.32 Å and all at 5.84 Å", "energy_meV_per_magnetic_atom": 4.4}, {"order": "spins opposed in 1/4 of the Ni–Ni pairs at 4.32 Å and all at 5.84 Å", "energy_meV_per_magnetic_atom": 9.5}, {"order": "spins opposed in none of the Ni–Ni pairs at 4.32 Å and all at 5.84 Å", "energy_meV_per_magnetic_atom": 10.7}, {"order": "spins opposed in all of the Ni–Ni pairs at 4.32 Å and all at 5.84 Å", "energy_meV_per_magnetic_atom": 30}]}, "structure": {"cell": {"a": 4.313, "c": 5.856}, "sites": [["Ni", "1a", 0, 0, 0], ["Pd", "4i", 0, 0.5, 0.248], ["Zn", "1b", 0, 0, 0.5], ["Zn", "1c", 0.5, 0.5, 0], ["Zn", "1d", 0.5, 0.5, 0.5]], "relaxed_in": "r²SCAN", "starting_structure": "a calculated one from the Alexandria database"}, "ground_state": {"method": "r²SCAN", "program": "dft", "energy_above_hull_meV_per_atom": 37}, "notes_on_the_results": {"notes": ["By their coarse meshes of k-points, the list's energies can be several meV off.", "The polarisation is averaged over about 0.1 eV, and is negative since it favours the minority spin.", "In a separate calculation of its elastic constants at 0 K, a strain lowered the structure's energy, so it came out mechanically unstable. These values are for it undistorted.", "This is the lowest state found from eight collinear starts. The list's distances and energies, per Ni, are from rougher runs with fewer k-points, on the structure relaxed from parallel spins. With the two compared states relaxed and with the full k-points, the best other state lies 4.9 meV per Ni higher. The list leaves out further states, from +24 up."]}}